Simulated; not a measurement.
{"formula": "Y3Ni7Ge4", "space_group": "C2/m", "property": "orbital make-up of the electronic states", "method": {"name": "r²SCAN, with Löwdin's projections of the states", "program": "our DFT code", "known_error": "In our tests on 61 crystals, our DFT code and VASP agreed within 0.05 eV on a centre and 1 point on a share nine times in ten, but another choice of orbitals often changes a share by 10 to 60% of itself, and typically moves a centre by 0.1 eV, or by 0.3 for an early metal's d and 0.7 for a metal's p."}, "notes": ["Our DFT code projects the states on free atoms' orbitals, made orthogonal by Löwdin's method, and our own script averages over energy, so counts and shares are approximate.", "A shell's centre is the mean energy of the middle 80% of its filled states, over all its element's atoms, and its marks are the means around their 10% and 90% points. Its count includes its share of the bonds, so a formally empty shell has one too.", "Energies are from the Fermi level, and states are counted down to −12 eV, or −17 for Y 4d, Ge 4s and Ge 4p. A shell may have gaps between its marks, so its centre is a mean and needn't be a level. Weight in a distant band can pull a mark far out, and the centre too.", "Densities of states are of both spins, and are converged to about 5%, except beside narrow peaks and in dips. Those at the Fermi level are averaged over about 0.1 eV, so beside a steep edge they take in its tail.", "The rest of the states lies in shells that aren't named, such as most elements' outer s, or in no orbital, as between the atoms. Most metals' empty p shells aren't projected on, so their neighbours' counts and shares take in part of that weight.", "The d shell of Y is wide enough to take in part of the neighbours' states, so its weight in the filled states and at the Fermi level can be too high."], "structure": {"cell": {"a": 14.943, "b": 3.987, "c": 8.794, "beta": 125.99}, "sites": [["Y", "2a", 0, 0, 0], ["Y", "4i", 0.3193, 0, 0.3107], ["Ni", "2c", 0, 0, 0.5], ["Ni", "4i", 0.128, 0, 0.8577], ["Ni", "4i", 0.315, 0, 0.6683], ["Ni", "4i", 0.4989, 0, 0.7181], ["Ge", "4i", 0.119, 0, 0.3995], ["Ge", "4i", 0.3318, 0, 0.9675]], "relaxed_in": "r²SCAN", "starting_structure": "a calculated one from the Alexandria database"}, "values": {"filled_shells": {"Y 4d": {"electrons_per_atom": 2.3, "centre_eV": -2.89, "lower_mark_eV": -7.7, "upper_mark_eV": -0.5}, "Ni 3d": {"electrons_per_atom": 8.9, "centre_eV": -1.92, "lower_mark_eV": -3.3, "upper_mark_eV": -0.8}, "Ge 4s": {"electrons_per_atom": 1.4, "centre_eV": -9.34, "lower_mark_eV": -10.5, "upper_mark_eV": -5.3}, "Ge 4p": {"electrons_per_atom": 3.2, "centre_eV": -3.48, "lower_mark_eV": -5.5, "upper_mark_eV": -0.8}}, "states_at_the_fermi_level_per_eV_per_atom": 0.62, "mean_states_per_eV_per_atom_in_ranges_from_the_fermi_level": {"−1.5 to 0 eV": 1.25, "−0.3 to 0 eV": 0.7, "0 to 0.3 eV": 0.65, "0 to 1.5 eV": 0.47}, "shares_at_the_fermi_level_percent": {"Ni 3d": 52, "Ge 4p": 21, "Y 4d": 17, "Ge 4s": 1, "the rest": 9}, "states_at_the_fermi_level_per_eV_per_atom_of_its_element": {"Y 4d": 0.5, "Ni 3d": 0.64, "Ge 4s": 0.027, "Ge 4p": 0.46}}, "ground_state": {"method": "r²SCAN", "program": "our DFT code", "energy_above_hull_meV_per_atom": 43, "magnetic_order": "none"}, "notes_on_the_results": {"notes": ["Within 1.5 eV of the Fermi level the density of states, per eV and atom and averaged over about 0.1 eV, is highest (2.48) at the lower end of that range. Within 1.5 eV of the Fermi level it is lowest (0.22) at the upper end of that range."]}, "run_times": {"this_property": ["Our DFT code, r²SCAN single point with density of states (14 atoms, 10×10×10 k-mesh, 18×18×18 k-mesh for the density of states): 4.4 min on 16 vCPUs (AMD EPYC)."]}}